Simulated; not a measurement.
{"formula": "Ba2Cu3O2Se2", "space_group": "I4/mmm", "property": "magnetic ground state among collinear orders", "method": {"name": "r²SCAN", "program": "dft", "known_error": "On metals with no moment on V to Ni or in an f shell in our tests, it told rightly whether a magnet has a net moment or is an antiferromagnet in 4 of 7, gave moments to 7 of 18 that have no magnetic order, and made weak magnets' moments several times too large. Its competing phases and elements may have used any of our builds. Put on one zero, their energies agreed within 0.13 meV per atom in nine of ten, but about one magnetic run in fifty ended in another state."}, "notes": ["The moments are spins alone, and a site's is that within a sphere whose radius is about 0.4 of its atom's shortest bond.", "A label such as Cu1 counts that element's sites, in the structure's order.", "r²SCAN binds monovalent Cu in oxides too weakly against divalent Cu and the metal, by about 0.1 eV for each Cu atom in our test against measurement. So it makes Cu₂O unstable against CuO and Cu, though the real one is stable."], "caution": "Some of these results are doubtful; see the notes after them.", "structure": {"cell": {"a": 4.062, "c": 20.088}, "sites": [["Ba", "4e", 0, 0, 0.4105], ["Cu", "2a", 0, 0, 0], ["Cu", "4d", 0, 0.5, 0.25], ["O", "4c", 0, 0.5, 0], ["Se", "4e", 0, 0, 0.1782]], "relaxed_in": "r²SCAN", "starting_structure": "a calculated one from the Alexandria database"}, "values": {"magnetic_order": "antiferromagnetic", "kind_of_order_is_decided_in_this_method": true, "net_moment_μB_per_formula_unit": 0.0, "site_moments_μB": {"Cu1": [0.32, -0.32]}, "list_of_orders": [{"order": "the ground state's order (spins opposed in all of the Cu1–Cu1 pairs at 4.06 Å)", "energy_meV_per_magnetic_atom": -25}, {"order": "no moments", "energy_meV_per_magnetic_atom": 0}]}, "ground_state": {"method": "r²SCAN", "program": "dft", "energy_above_hull_meV_per_atom": 20}, "notes_on_the_results": {"notes": ["By their coarse meshes of k-points, the list's energies can be several meV off.", "Spins are opposed in all of the Cu1–Cu1 pairs at 4.06 Å and in none at 5.74 Å. The spins form alternating (110) layers, 2.9 Å apart. The pairs that O bridges at over 140° are Cu–O–Cu at 4.06 Å (180°), all opposed. Only some starts reach its moments, and DFT often gives such a metal moments that the real one lacks, so this one's may not be real.", "This is the lowest state found from six collinear starts. The list's distances and energies, per magnetic atom, are from rougher runs with fewer k-points, on the structure relaxed from parallel spins. With the two compared states relaxed and with the full k-points, this state lies 23 meV per magnetic atom below the state without moments. The atoms that count as magnetic here are 1/3 of the Cu."]}}